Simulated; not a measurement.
{"formula": "C7H5NO3S", "space_group": "P2_1/c", "property": "orbital make-up of the electronic states", "method": {"name": "r²SCAN+rVV10, with Löwdin's projections of the states", "program": "our DFT code", "known_error": "In our tests on 61 crystals, our DFT code and VASP agreed within 0.05 eV on a centre and 1 point on a share nine times in ten, but another choice of orbitals often changes a share by 10 to 60% of itself, and typically moves a centre by 0.1 eV, or by 0.3 for an early metal's d and 0.7 for a metal's p."}, "notes": ["Our DFT code projects the states on free atoms' orbitals, made orthogonal by Löwdin's method, and our own script averages over energy, so counts and shares are approximate.", "A shell's centre is the mean energy of the middle 80% of its filled states, over all its element's atoms, and its marks are the means around their 10% and 90% points. Its count includes its share of the bonds, so a formally empty shell has one too.", "Energies are from the valence-band top, and states are counted down to −12 eV. A shell may have gaps between its marks, so its centre is a mean and needn't be a level. Weight in a distant band can pull a mark far out, and the centre too.", "The shares of the highest filled and the lowest empty state are means over any states that are degenerate with them. Those within 0.3 eV can differ, since a flatter band nearby can outweigh that state.", "The rest of the states lies in shells that aren't named, such as most elements' outer s, or in no orbital, as between the atoms.", "The remaining notes are on the crystal's structure and ground state.", "In a crystal of molecules, the gap in r²SCAN+rVV10 was typically 35 to 45% narrower than by G₀W₀ in our tests."], "caution": "Some of these results are doubtful; see the notes after them.", "values": {"filled_shells": {"C 2p": {"electrons_per_atom": 2.8, "centre_eV": -4.23, "lower_mark_eV": -9.3, "upper_mark_eV": -0.4}, "H 1s": {"electrons_per_atom": 0.7, "centre_eV": -5.42, "lower_mark_eV": -9.8, "upper_mark_eV": -2.4}, "O 2p": {"electrons_per_atom": 4.7, "centre_eV": -2.98, "lower_mark_eV": -6.4, "upper_mark_eV": -0.6}, "N 2p": {"electrons_per_atom": 4.1, "centre_eV": -5.13, "lower_mark_eV": -10.8, "upper_mark_eV": -0.5}, "S 3p": {"electrons_per_atom": 1.7, "centre_eV": -7.06, "lower_mark_eV": -10.7, "upper_mark_eV": -4.0}}, "shares_within_0.3_eV_of_the_valence_band_top_percent": {"C 2p": 77, "O 2p": 12, "N 2p": 10, "the rest": 1}, "shares_within_0.3_eV_of_the_conduction_band_bottom_percent": {"C 2p": 73, "O 2p": 16, "N 2p": 4, "S 3p": 2, "the rest": 4}, "shares_of_the_highest_filled_state_percent": {"C 2p": 68, "N 2p": 18, "O 2p": 13, "the rest": 1}, "shares_of_the_lowest_empty_state_percent": {"C 2p": 74, "O 2p": 15, "N 2p": 3, "S 3p": 3, "the rest": 5}}, "structure": {"cell": {"a": 9.297, "b": 6.865, "c": 11.539, "beta": 102.57}, "sites": [["C", "4e", 0.0839, 0.2477, 0.4673], ["C", "4e", 0.1282, 0.5724, 0.8685], ["C", "4e", 0.1615, 0.0632, 0.4592], ["C", "4e", 0.2142, 0.7395, 0.877], ["C", "4e", 0.2781, 0.0321, 0.5554], ["C", "4e", 0.3293, 0.7296, 0.4752], ["C", "4e", 0.364, 0.6342, 0.0668], ["H", "4e", 0.037, 0.5485, 0.7936], ["H", "4e", 0.1098, 0.0213, 0.0903], ["H", "4e", 0.1916, 0.6525, 0.307], ["H", "4e", 0.3935, 0.5972, 0.4803], ["H", "4e", 0.4531, 0.6582, 0.1431], ["O", "4e", 0.0236, 0.6925, 0.6053], ["O", "4e", 0.2566, 0.1717, 0.7655], ["O", "4e", 0.4229, 0.1566, 0.1613], ["N", "4e", 0.1483, 0.1564, 0.0693], ["S", "4e", 0.2919, 0.229, 0.655]], "relaxed_in": "r²SCAN+rVV10", "starting_structure": "a measured one from the Crystallography Open Database"}, "ground_state": {"method": "r²SCAN+rVV10", "program": "our DFT code", "energy_above_hull_meV_per_atom": 269, "magnetic_order": "none"}, "notes_on_the_results": {"notes": ["What a shell has below the lowest energy that is counted, as in the 2s bands of N, O and F, is left out, so its count can be short. That limit may run through a band here, so the marks and centres of N 2p and S 3p may depend on it."]}, "run_times": {"this_property": ["Our DFT code, r²SCAN+rVV10 single point with density of states (68 atoms, 36 k-points, 240-point k-mesh for the density of states): 83 s on 16 vCPUs (AMD EPYC)."]}}